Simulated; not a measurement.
{"material": "amorphous Zr₀.₈Si₀.₂O₂ on Si", "family": "amorphous insulators on silicon, germanium and other cubic channels", "design": {"channel": "Si", "host": "Zr", "guest": "Si", "share": 0.2, "nitrogen": 0}, "what": "one periodic stack of amorphous Zr₀.₈Si₀.₂O₂ and Si(001), with two interfaces", "formula": "Zr32O96Si96", "method": "A stack is periodic, with two abrupt interfaces on Si(001), and has no native oxide, interlayer, hydrogen or fixed charge. The insulator has just enough extra anions to take the electrons of the faces' cut bonds. The insulator was melted and quenched between the faces by the learned potential PET-MAD, with every mass set to 25 u, under restraints that keep the channel whole, its back bonds free of anions, the anions apart and the film unpolarised. Then r²SCAN relaxed it for up to about eight steps at one k-point, with the channel's inner planes held, and lined up the two sides by the potentials at their atoms. The insulator's edges are medians over 6 cells of the glass alone, which PET-MAD quenched and r²SCAN relaxed. They are from PBE0 with 1/ε∞ of exact exchange, in one snapshot of PET-MAD's zero-point and 300 K vibrations. The channel's edges are HSE06's at r²SCAN's lattice, with the valence edge raised as spin–orbit coupling raises r²SCAN's. The code is our DFT code, but for the channel's lattice and spin–orbit shift and the glass's ε∞, which are VASP's.", "check_against_measurements": {"summary": "This method failed its check, against internal photoemission from one group on 12 channels and photoemission from seven groups on silicon. Between channels, a change in the insulator's conduction edge over the channel's valence edge was 0.68 eV off (root mean square), where 0.5 was allowed and predicting no change gives 0.70. A change of insulator was 0.69 eV off for electrons, against 0.64, and 0.87 for holes, against 0.92. Without silica, both were about twice as far off as predicting no change. Against internal photoemission, the conduction edges of insulators other than silica lay 0.5 eV too low on silicon, on average, and 0.5 eV too high on germanium. Barriers for holes were 0.7 eV too high on average, and Al₂O₃'s and HfO₂'s on silicon 0.9 to 2.3 eV too high. Nine of the alloy channels weren't compared, SiGe among them. The channel's gap, which the barrier for electrons subtracts, is unchecked, as are the density, the permittivity and the bonds.", "properties": {}}, "caveats": ["The potential feels no long-range field, and it sets where the ions near the interface end up, and so the interface's dipole. Melting eight pairs again in r²SCAN moved their mean barriers by up to 0.7 eV, and the standard errors leave that out.", "A stack has a gap if r²SCAN gives it over 0.3 eV at its one k-point. The others are averaged in, and the mean is unsound if they are the majority.", "By our own rule, a cell is partly crystallised if its cations' strongest Bragg peak is over half a perfect crystal's. Glassy ones have 0.15 to 0.4 of it, and some lie between.", "The hybrid's gaps of these glasses can miss those of real films by about 2 eV either way. Silica's is 9.9 eV against a measured 8.9 (Afanas'ev and Stesmans, 2000)."], "why_null": "On silicon, melts by this potential put the conduction edges of Al₂O₃, AlN and ZrO₂ 0.9 to 1.7 eV below those from internal photoemission, so such melts' barriers are left null where the cations are mostly Al or mostly Zr.", "against_photoemission": "This very pair wasn't compared. In the check's ZrO₂ on Si, the insulator's conduction edge over the channel's valence edge is 0.57 eV below the median of 3 series of measurements (whose values span 1.0 eV), and the barrier for holes is 0.30 eV above the median of 3 series of measurements (whose values span 0.6 eV). This design may miss by another amount.", "this_stack": {"electron_barrier_ev": null, "hole_barrier_ev": null, "r2scan_gap_at_one_k_point_ev": 0.73}, "mean_of_all_stacks": {"electron_barrier_ev": null, "hole_barrier_ev": null, "percent_with_a_gap": 100.0}, "partly_crystallised": false, "strongest_bragg_peak_of_the_cations": 0.251, "mean_atom_of_the_channel_faces": {"bonds_to_insulator_anions": 2.062, "bonds_to_insulator_cations": 0.0, "bonds_along_the_face": 0.0, "share_with_under_four_bonds": 0.0}, "largest_force_left_ev_angstrom": 0.73, "quench_ps": 13.8, "structure_from_learned_potential": {"lattice_angstrom": [[10.88, 0.0, 0.0], [0.0, 10.88, 0.0], [0.0, 0.0, 31.985]], "sites_fractional": [["Si", 0.9754, 0.9782, 0.4226], ["Si", 0.2595, 0.2685, 0.422], ["Si", 0.9821, 0.4662, 0.4232], ["Si", 0.2599, 0.7657, 0.4207], ["Si", 0.4613, 0.9771, 0.431], ["Si", 0.7705, 0.264, 0.4286], ["Si", 0.4637, 0.4795, 0.4276], ["Si", 0.774, 0.7614, 0.4272], ["Si", 0.1205, 0.3693, 0.3784], ["Si", 0.3726, 0.122, 0.3839], ["Si", 0.1212, 0.8771, 0.3803], ["Si", 0.3712, 0.6215, 0.3814], ["Si", 0.6219, 0.375, 0.3881], ["Si", 0.868, 0.1236, 0.3824], ["Si", 0.6199, 0.8733, 0.3893], ["Si", 0.8747, 0.6184, 0.3837], ["Si", 0.9952, 0.2428, 0.3388], ["Si", 0.249, 0.0015, 0.3396], ["Si", 0.9978, 0.7455, 0.3402], ["Si", 0.2466, 0.4993, 0.3389], ["Si", 0.502, 0.2489, 0.3424], ["Si", 0.7416, 0.996, 0.3419], ["Si", 0.5014, 0.7499, 0.3419], ["Si", 0.745, 0.497, 0.3419], ["Si", 0.125, 0.125, 0.2976], ["Si", 0.375, 0.375, 0.2976], ["Si", 0.125, 0.625, 0.2976], ["Si", 0.375, 0.875, 0.2976], ["Si", 0.625, 0.125, 0.2976], ["Si", 0.875, 0.375, 0.2976], ["Si", 0.625, 0.625, 0.2976], ["Si", 0.875, 0.875, 0.2976], ["Si", 0.0, 0.0, 0.2551], ["Si", 0.25, 0.25, 0.2551], ["Si", 0.0, 0.5, 0.2551], ["Si", 0.25, 0.75, 0.2551], ["Si", 0.5, 0.0, 0.2551], ["Si", 0.75, 0.25, 0.2551], ["Si", 0.5, 0.5, 0.2551], ["Si", 0.75, 0.75, 0.2551], ["Si", 0.125, 0.375, 0.2126], ["Si", 0.375, 0.125, 0.2126], ["Si", 0.125, 0.875, 0.2126], ["Si", 0.375, 0.625, 0.2126], ["Si", 0.625, 0.375, 0.2126], ["Si", 0.875, 0.125, 0.2126], ["Si", 0.625, 0.875, 0.2126], ["Si", 0.875, 0.625, 0.2126], ["Si", 0.0, 0.25, 0.1701], ["Si", 0.25, 0.0, 0.1701], ["Si", 0.0, 0.75, 0.1701], ["Si", 0.25, 0.5, 0.1701], ["Si", 0.5, 0.25, 0.1701], ["Si", 0.75, 0.0, 0.1701], ["Si", 0.5, 0.75, 0.1701], ["Si", 0.75, 0.5, 0.1701], ["Si", 0.125, 0.125, 0.1276], ["Si", 0.375, 0.375, 0.1276], ["Si", 0.125, 0.625, 0.1276], ["Si", 0.375, 0.875, 0.1276], ["Si", 0.625, 0.125, 0.1276], ["Si", 0.875, 0.375, 0.1276], ["Si", 0.625, 0.625, 0.1276], ["Si", 0.875, 0.875, 0.1276], ["Si", 0.9995, 0.0041, 0.0858], ["Si", 0.253, 0.2469, 0.0841], ["Si", 0.9995, 0.5052, 0.085], ["Si", 0.2514, 0.7525, 0.0837], ["Si", 0.5022, 0.9992, 0.0825], ["Si", 0.7477, 0.2499, 0.0839], ["Si", 0.5029, 0.4968, 0.0843], ["Si", 0.7546, 0.7482, 0.0823], ["Si", 0.1287, 0.3819, 0.0454], ["Si", 0.3822, 0.1294, 0.0386], ["Si", 0.1293, 0.8889, 0.0431], ["Si", 0.3818, 0.6273, 0.0422], ["Si", 0.6312, 0.3766, 0.039], ["Si", 0.8802, 0.1309, 0.0424], ["Si", 0.6285, 0.8746, 0.0387], ["Si", 0.8828, 0.6225, 0.0372], ["Si", 0.9843, 0.2854, 0.0031], ["Si", 0.2634, 0.997, 0.9966], ["Si", 0.9891, 0.7845, 0.0008], ["Si", 0.2648, 0.4898, 0.0017], ["Si", 0.4771, 0.285, 0.9955], ["Si", 0.7763, 0.989, 0.9995], ["Si", 0.5452, 0.7042, 1.0], ["Si", 0.7611, 0.491, 0.9922], ["O", 0.3617, 0.866, 0.4367], ["O", 0.3863, 0.8257, 0.7398], ["Zr", 0.5517, 0.6031, 0.8442], ["Zr", 0.9356, 0.3499, 0.7207], ["O", 0.697, 0.9686, 0.8612], ["O", 0.7556, 0.9421, 0.5185], ["O", 0.7255, 0.1972, 0.4713], ["O", 0.6212, 0.7, 0.7109], ["Zr", 0.1093, 0.9258, 0.5904], ["O", 0.0499, 0.7833, 0.9528], ["O", 0.8554, 0.3977, 0.5818], ["O", 0.4148, 0.5, 0.8781], ["O", 0.2076, 0.5347, 0.9565], ["O", 0.28, 0.5549, 0.7522], ["O", 0.9158, 0.992, 0.8289], ["O", 0.9043, 0.2198, 0.6786], ["O", 0.7379, 0.6427, 0.84], ["O", 0.1021, 0.2667, 0.5582], ["O", 0.557, 0.3038, 0.6247], ["O", 0.1931, 0.71, 0.4613], ["Zr", 0.78, 0.3741, 0.8902], ["O", 0.1427, 0.1732, 0.8371], ["Zr", 0.0013, 0.7078, 0.6882], ["O", 0.0123, 0.4868, 0.774], ["Zr", 0.4825, 0.3026, 0.888], ["O", 0.4814, 0.456, 0.7092], ["O", 0.6504, 0.532, 0.6421], ["O", 0.065, 0.5036, 0.4631], ["O", 0.091, 0.3593, 0.6265], ["O", 0.0932, 0.8725, 0.6652], ["O", 0.2063, 0.7696, 0.5946], ["O", 0.5108, 0.2573, 0.9463], ["Zr", 0.0958, 0.1416, 0.5089], ["Zr", 0.0318, 0.3334, 0.8289], ["O", 0.4678, 0.9489, 0.919], ["O", 0.869, 0.43, 0.8362], ["O", 0.0973, 0.837, 0.8752], ["O", 0.5661, 0.1369, 0.5593], ["O", 0.5882, 0.9577, 0.7201], ["O", 0.8644, 0.8468, 0.6742], ["O", 0.2679, 0.3137, 0.9007], ["O", 0.4705, 0.0319, 0.4791], ["O", 0.0951, 0.0662, 0.7137], ["O", 0.4853, 0.5412, 0.4727], ["Zr", 0.3716, 0.7627, 0.6125], ["Zr", 0.4699, 0.4626, 0.6413], ["O", 0.0172, 0.0315, 0.4674], ["O", 0.3468, 0.9205, 0.6605], ["Si", 0.4012, 0.831, 0.9388], ["O", 0.4754, 0.9952, 0.7948], ["O", 0.127, 0.5878, 0.6625], ["Si", 0.1258, 0.6112, 0.4924], ["O", 0.3529, 0.0552, 0.733], ["O", 0.1142, 0.7513, 0.7366], ["Zr", 0.8205, 0.8283, 0.8378], ["Zr", 0.2564, 0.2945, 0.5908], ["O", 0.9621, 0.7048, 0.8105], ["Zr", 0.1341, 0.1687, 0.9137], ["O", 0.3345, 0.8706, 0.9819], ["O", 0.777, 0.6796, 0.5662], ["Zr", 0.7428, 0.1113, 0.527], ["O", 0.2355, 0.5513, 0.5197], ["Zr", 0.3981, 0.069, 0.5347], ["O", 0.8754, 0.3783, 0.9912], ["O", 0.2472, 0.7164, 0.8281], ["O", 0.1911, 0.2163, 0.4632], ["O", 0.4166, 0.9424, 0.5867], ["Zr", 0.818, 0.0683, 0.8963], ["Zr", 0.8557, 0.7775, 0.523], ["O", 0.0062, 0.0219, 0.9161], ["Zr", 0.7409, 0.8551, 0.7266], ["O", 0.3093, 0.2731, 0.7776], ["O", 0.3046, 0.9512, 0.8522], ["Si", 0.6101, 0.1747, 0.6079], ["O", 0.1725, 0.9759, 0.7803], ["O", 0.0116, 0.6808, 0.5134], ["Zr", 0.3121, 0.3867, 0.7318], ["Zr", 0.7227, 0.5175, 0.5824], ["O", 0.5143, 0.7772, 0.8534], ["Si", 0.0083, 0.8697, 0.9142], ["O", 0.2287, 0.0648, 0.9521], ["O", 0.4362, 0.1592, 0.853], ["O", 0.6506, 0.6043, 0.993], ["O", 0.4097, 0.6426, 0.6609], ["O", 0.8804, 0.8675, 0.4346], ["O", 0.1359, 0.4856, 0.8451], ["Zr", 0.5122, 0.9585, 0.8593], ["O", 0.6982, 0.2114, 0.89], ["O", 0.7524, 0.7095, 0.4735], ["Zr", 0.4498, 0.648, 0.7299], ["O", 0.3637, 0.3687, 0.4358], ["O", 0.9741, 0.2426, 0.7745], ["Zr", 0.0033, 0.0564, 0.78], ["O", 0.4982, 0.7258, 0.9514], ["O", 0.9033, 0.5082, 0.68], ["O", 0.5224, 0.5906, 0.7843], ["O", 0.2949, 0.3917, 0.6631], ["O", 0.5817, 0.4615, 0.5521], ["O", 0.3146, 0.1366, 0.619], ["Zr", 0.9553, 0.0256, 0.6766], ["Si", 0.1481, 0.4424, 0.663], ["Zr", 0.2149, 0.9216, 0.7158], ["O", 0.2041, 0.0176, 0.5405], ["O", 0.9181, 0.1614, 0.5374], ["O", 0.3681, 0.3869, 0.9883], ["O", 0.0214, 0.0763, 0.6196], ["O", 0.3052, 0.7633, 0.906], ["O", 0.7543, 0.0465, 0.9529], ["Si", 0.4071, 0.0251, 0.6305], ["O", 0.3562, 0.4518, 0.5895], ["Si", 0.2414, 0.8217, 0.8641], ["O", 0.7746, 0.4355, 0.7463], ["Zr", 0.1303, 0.6327, 0.7902], ["O", 0.1223, 0.3801, 0.7095], ["Zr", 0.7329, 0.5515, 0.6993], ["Zr", 0.9436, 0.2479, 0.5967], ["Zr", 0.8431, 0.5663, 0.7935], ["O", 0.4556, 0.685, 0.5655], ["O", 0.9472, 0.251, 0.881], ["O", 0.0534, 0.251, 0.959], ["O", 0.6177, 0.4183, 0.8617], ["Zr", 0.4198, 0.5387, 0.5316], ["O", 0.8762, 0.8794, 0.9917], ["O", 0.874, 0.9975, 0.738], ["O", 0.3375, 0.2356, 0.5376], ["Zr", 0.2457, 0.4944, 0.8977], ["O", 0.8507, 0.6763, 0.7317], ["O", 0.7544, 0.4772, 0.9391], ["O", 0.7573, 0.1613, 0.5995], ["Si", 0.4632, 0.9593, 0.7459], ["O", 0.5463, 0.0723, 0.6391], ["O", 0.7241, 0.831, 0.7859], ["O", 0.8671, 0.8478, 0.9], ["O", 0.88, 0.3646, 0.4393], ["Zr", 0.3032, 0.1019, 0.8056], ["O", 0.9689, 0.8819, 0.5625]]}, "structure_after_r2scan": {"lattice_angstrom": [[10.88, 0.0, 0.0], [0.0, 10.88, 0.0], [0.0, 0.0, 31.985]], "sites_fractional": [["Si", 0.9745, 0.9764, 0.4228], ["Si", 0.2646, 0.2701, 0.4221], ["Si", 0.9816, 0.4676, 0.4231], ["Si", 0.26, 0.7702, 0.421], ["Si", 0.4625, 0.978, 0.4304], ["Si", 0.7715, 0.2667, 0.4276], ["Si", 0.4671, 0.4814, 0.4301], ["Si", 0.7743, 0.7624, 0.4279], ["Si", 0.122, 0.3702, 0.3796], ["Si", 0.3739, 0.1224, 0.3839], ["Si", 0.1214, 0.8786, 0.3804], ["Si", 0.3725, 0.623, 0.3838], ["Si", 0.6225, 0.3781, 0.3887], ["Si", 0.8683, 0.1231, 0.383], ["Si", 0.6212, 0.8742, 0.3899], ["Si", 0.8745, 0.6202, 0.3843], ["Si", 0.9966, 0.2435, 0.3393], ["Si", 0.2494, 0.0024, 0.3394], ["Si", 0.9981, 0.7461, 0.3402], ["Si", 0.2485, 0.5005, 0.3397], ["Si", 0.5028, 0.2504, 0.3424], ["Si", 0.7424, 0.9962, 0.3418], ["Si", 0.5014, 0.7497, 0.3423], ["Si", 0.7459, 0.4982, 0.3417], ["Si", 0.125, 0.125, 0.2976], ["Si", 0.375, 0.375, 0.2976], ["Si", 0.125, 0.625, 0.2976], ["Si", 0.375, 0.875, 0.2976], ["Si", 0.625, 0.125, 0.2976], ["Si", 0.875, 0.375, 0.2976], ["Si", 0.625, 0.625, 0.2976], ["Si", 0.875, 0.875, 0.2976], ["Si", 0.0, 0.0, 0.2551], ["Si", 0.25, 0.25, 0.2551], ["Si", 0.0, 0.5, 0.2551], ["Si", 0.25, 0.75, 0.2551], ["Si", 0.5, 0.0, 0.2551], ["Si", 0.75, 0.25, 0.2551], ["Si", 0.5, 0.5, 0.2551], ["Si", 0.75, 0.75, 0.2551], ["Si", 0.125, 0.375, 0.2126], ["Si", 0.375, 0.125, 0.2126], ["Si", 0.125, 0.875, 0.2126], ["Si", 0.375, 0.625, 0.2126], ["Si", 0.625, 0.375, 0.2126], ["Si", 0.875, 0.125, 0.2126], ["Si", 0.625, 0.875, 0.2126], ["Si", 0.875, 0.625, 0.2126], ["Si", 0.0, 0.25, 0.1701], ["Si", 0.25, 0.0, 0.1701], ["Si", 0.0, 0.75, 0.1701], ["Si", 0.25, 0.5, 0.1701], ["Si", 0.5, 0.25, 0.1701], ["Si", 0.75, 0.0, 0.1701], ["Si", 0.5, 0.75, 0.1701], ["Si", 0.75, 0.5, 0.1701], ["Si", 0.125, 0.125, 0.1276], ["Si", 0.375, 0.375, 0.1276], ["Si", 0.125, 0.625, 0.1276], ["Si", 0.375, 0.875, 0.1276], ["Si", 0.625, 0.125, 0.1276], ["Si", 0.875, 0.375, 0.1276], ["Si", 0.625, 0.625, 0.1276], ["Si", 0.875, 0.875, 0.1276], ["Si", 0.9999, 0.0037, 0.086], ["Si", 0.2501, 0.2481, 0.0837], ["Si", 0.0006, 0.5037, 0.086], ["Si", 0.2503, 0.7523, 0.0846], ["Si", 0.501, 0.0008, 0.0833], ["Si", 0.7466, 0.2493, 0.0845], ["Si", 0.5023, 0.4954, 0.0845], ["Si", 0.7544, 0.7482, 0.0827], ["Si", 0.122, 0.3811, 0.0442], ["Si", 0.3795, 0.1275, 0.0389], ["Si", 0.1285, 0.8861, 0.0434], ["Si", 0.3766, 0.625, 0.0434], ["Si", 0.629, 0.3726, 0.0389], ["Si", 0.8763, 0.1284, 0.0433], ["Si", 0.6259, 0.8768, 0.0398], ["Si", 0.8842, 0.6186, 0.0388], ["Si", 0.9765, 0.2794, 0.0033], ["Si", 0.2661, 0.9899, 0.9979], ["Si", 0.9883, 0.7786, 0.0032], ["Si", 0.2642, 0.4865, 0.0021], ["Si", 0.4747, 0.2808, 0.9965], ["Si", 0.7772, 0.9837, 0.0008], ["Si", 0.538, 0.7079, 0.0037], ["Si", 0.7521, 0.4989, 0.9954], ["O", 0.3609, 0.8691, 0.4394], ["O", 0.3969, 0.8246, 0.7404], ["Zr", 0.568, 0.5891, 0.8473], ["Zr", 0.9492, 0.3462, 0.7293], ["O", 0.7055, 0.9726, 0.863], ["O", 0.7501, 0.9491, 0.5179], ["O", 0.7235, 0.2035, 0.4712], ["O", 0.632, 0.6974, 0.7169], ["Zr", 0.1038, 0.9461, 0.5887], ["O", 0.0482, 0.7683, 0.955], ["O", 0.854, 0.4063, 0.5826], ["O", 0.4367, 0.4655, 0.8804], ["O", 0.213, 0.5342, 0.9561], ["O", 0.2889, 0.553, 0.7528], ["O", 0.9293, 0.9899, 0.8342], ["O", 0.9033, 0.2129, 0.6916], ["O", 0.7495, 0.6433, 0.84], ["O", 0.1064, 0.2638, 0.5604], ["O", 0.5483, 0.3071, 0.6235], ["O", 0.1867, 0.7179, 0.4611], ["Zr", 0.8169, 0.3772, 0.9052], ["O", 0.1521, 0.1556, 0.8362], ["Zr", 0.0119, 0.7216, 0.6912], ["O", 0.0323, 0.4787, 0.7806], ["Zr", 0.5387, 0.2901, 0.8881], ["O", 0.4865, 0.462, 0.709], ["O", 0.6696, 0.5312, 0.6494], ["O", 0.0603, 0.5079, 0.4641], ["O", 0.0885, 0.3613, 0.6288], ["O", 0.1, 0.8846, 0.6721], ["O", 0.1884, 0.7875, 0.6007], ["O", 0.5091, 0.253, 0.947], ["Zr", 0.0912, 0.1497, 0.5068], ["Zr", 0.0703, 0.3341, 0.8378], ["O", 0.4799, 0.9394, 0.9208], ["O", 0.9163, 0.4409, 0.8533], ["O", 0.1051, 0.8343, 0.8783], ["O", 0.5664, 0.1365, 0.5594], ["O", 0.5997, 0.959, 0.7222], ["O", 0.8705, 0.8571, 0.6768], ["O", 0.1958, 0.325, 0.8928], ["O", 0.4757, 0.0379, 0.4783], ["O", 0.1072, 0.0759, 0.7201], ["O", 0.4872, 0.5343, 0.4777], ["Zr", 0.3589, 0.7764, 0.6136], ["Zr", 0.4783, 0.4771, 0.6371], ["O", 0.019, 0.0345, 0.4672], ["O", 0.3509, 0.9278, 0.6636], ["Si", 0.4077, 0.8247, 0.9405], ["O", 0.4842, 0.9829, 0.7977], ["O", 0.1244, 0.5914, 0.6647], ["Si", 0.1193, 0.6192, 0.4916], ["O", 0.3674, 0.0574, 0.7374], ["O", 0.1266, 0.7545, 0.739], ["Zr", 0.8343, 0.8254, 0.8374], ["Zr", 0.2576, 0.3005, 0.5941], ["O", 0.9732, 0.702, 0.8122], ["Zr", 0.129, 0.1544, 0.9166], ["O", 0.3406, 0.8647, 0.9836], ["O", 0.7861, 0.698, 0.5701], ["Zr", 0.7388, 0.1181, 0.5259], ["O", 0.2278, 0.5616, 0.5203], ["Zr", 0.3966, 0.0716, 0.533], ["O", 0.8727, 0.3605, 0.9786], ["O", 0.2594, 0.7317, 0.8269], ["O", 0.2032, 0.218, 0.4656], ["O", 0.3999, 0.9594, 0.5884], ["Zr", 0.8291, 0.0642, 0.8981], ["Zr", 0.8531, 0.7873, 0.5213], ["O", 0.0056, 0.0063, 0.9219], ["Zr", 0.752, 0.8558, 0.7301], ["O", 0.3097, 0.2754, 0.7794], ["O", 0.3153, 0.9549, 0.8567], ["Si", 0.6076, 0.1793, 0.6077], ["O", 0.1889, 0.9718, 0.7839], ["O", 0.0071, 0.6879, 0.5141], ["Zr", 0.3208, 0.3849, 0.7316], ["Zr", 0.7352, 0.5389, 0.5898], ["O", 0.5295, 0.7623, 0.8587], ["Si", 0.0095, 0.8557, 0.9166], ["O", 0.2364, 0.0536, 0.9523], ["O", 0.4568, 0.1618, 0.8532], ["O", 0.6495, 0.6139, 0.0022], ["O", 0.4216, 0.6528, 0.6578], ["O", 0.8836, 0.865, 0.4395], ["O", 0.1649, 0.5085, 0.8451], ["Zr", 0.5246, 0.9427, 0.861], ["O", 0.717, 0.2208, 0.8973], ["O", 0.7478, 0.7107, 0.4746], ["Zr", 0.4606, 0.6443, 0.7323], ["O", 0.3671, 0.3704, 0.4373], ["O", 0.9853, 0.2449, 0.7849], ["Zr", 0.0229, 0.0598, 0.787], ["O", 0.4994, 0.7158, 0.9538], ["O", 0.9082, 0.4887, 0.6873], ["O", 0.5239, 0.5852, 0.7881], ["O", 0.2985, 0.405, 0.6622], ["O", 0.5639, 0.5137, 0.5741], ["O", 0.3056, 0.1489, 0.6283], ["Zr", 0.9636, 0.0328, 0.6837], ["Si", 0.1487, 0.446, 0.6646], ["Zr", 0.224, 0.927, 0.7203], ["O", 0.2023, 0.0289, 0.5393], ["O", 0.9147, 0.1725, 0.5368], ["O", 0.3653, 0.3825, 0.9876], ["O", 0.0118, 0.0832, 0.623], ["O", 0.3124, 0.7589, 0.9068], ["O", 0.7572, 0.0401, 0.9538], ["Si", 0.4014, 0.0367, 0.6334], ["O", 0.3453, 0.4634, 0.5887], ["Si", 0.249, 0.8252, 0.8659], ["O", 0.789, 0.436, 0.7571], ["Zr", 0.1476, 0.6333, 0.7921], ["O", 0.1318, 0.3804, 0.7112], ["Zr", 0.7458, 0.5471, 0.7076], ["Zr", 0.9431, 0.2537, 0.5948], ["Zr", 0.8664, 0.5467, 0.8044], ["O", 0.4217, 0.7188, 0.5601], ["O", 0.9589, 0.2303, 0.8865], ["O", 0.0638, 0.2276, 0.9656], ["O", 0.6633, 0.4229, 0.8652], ["Zr", 0.4069, 0.5572, 0.5338], ["O", 0.876, 0.8732, 0.9929], ["O", 0.8928, 0.9886, 0.7449], ["O", 0.3468, 0.2379, 0.5434], ["Zr", 0.2631, 0.4937, 0.8986], ["O", 0.8647, 0.6811, 0.7325], ["O", 0.7422, 0.4999, 0.9427], ["O", 0.7552, 0.1727, 0.6005], ["Si", 0.4748, 0.9558, 0.748], ["O", 0.544, 0.0778, 0.6393], ["O", 0.7247, 0.8405, 0.7895], ["O", 0.8703, 0.8347, 0.9004], ["O", 0.8817, 0.3649, 0.4405], ["Zr", 0.3207, 0.1029, 0.8079], ["O", 0.9689, 0.9031, 0.5578]]}, "definitions": "The barrier for holes is the channel's valence edge less the insulator's, and that for electrons is the insulator's conduction edge less the channel's. By our own rule, the glass's valence edge passes over one filled level for every 20 anions, which in oxides usually puts it 0.2 to 0.7 eV under the highest, and with nitrogen can put it further. Its conduction edge passes over up to as many empty levels that are spread over fewer than ten atoms.", "run_times": ["r²SCAN and HSE06 on the channel's crystal in our DFT code (8 atoms): 26 s on 16 vCPUs (Intel Xeon).", "melt, quench and vibrations of the glass with PET-MAD, 6 runs (105 atoms): 1,976 to 2,163 s each on 4 vCPUs (AMD EPYC).", "r²SCAN relaxation of the glass in our DFT code, 6 runs (105 atoms): 172 to 545 s each on 16 vCPUs (AMD EPYC, Intel Xeon).", "levels of the glass in our DFT code, once with HSE06 and twice with dielectric-dependent PBE0, 6 runs (105 atoms): 219 to 463 s each on 16 vCPUs (AMD EPYC, Intel Xeon).", "melt and quench of the insulator on the channel with PET-MAD, 10 runs (224 atoms): 562 to 1,239 s each on 16 vCPUs (AMD EPYC, Intel Xeon).", "r²SCAN relaxation of the stack in our DFT code, 10 runs (224 atoms): 140 to 403 s each on 16 vCPUs (AMD EPYC, Intel Xeon)."]}